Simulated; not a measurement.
{"film": "porous organosilicate glass (SiCOH) with two methyl groups to three Si", "gas": "H₂", "method": "Plane-wave PAW DFT in VASP 6.6.1, at Γ, in fixed periodic cells with one neutral molecule or atom of the gas. The learned potential PET-MAD-S 1.6, with D3, proposed the sites and paths, and chose the optimiser's steps. Any structure here was then relaxed on r²SCAN+rVV10's own forces, with a cutoff of 400 eV and VASP's standard PAW datasets for most non-metals. Those settings also gave the vibrations, and leave multiple bonds such as N₂'s about 1% too long. Energies are single points at those structures, with more accurate datasets and a cutoff of 600 eV, in r²SCAN+rVV10, rev-vdW-DF2, PBE0-D3(BJ) and r²SCAN. The last lacks long-range dispersion, and any of them may prefer another site or path than the first's. Spin is assumed to be absent. Energies have no zero-point or thermal term, unless they say so.", "cells": "The film is modelled by 5 periodic cells, with no surface, which were chosen from 12 for a low energy and a wide gap. Each was built from chosen groups, with no dangling bond, by Wooten, Winer and Weaire's bond switching on our own rough springs, at a chosen 1.12 g/cm³ and around a pore about 1 nm wide, so its chemistry is assumed, and a deposited film has more defects. The learned potential PET-MAD-S 1.6 then relaxed each, with or without a brief anneal, and kept whichever of 50 or more local disturbances lowered it, and r²SCAN+rVV10 relaxed it to zero stress. This case tried 5 of them, with their atoms relaxed again in VASP.", "check_against_measurements": "This case has no verdict of its own. r²SCAN+rVV10's medians, with zero-point energy, were compared with measurements by marks that were set beforehand. Plain, melt-quenched amorphous SiO₂ passes, against silica glass. For He, Ne, H₂, O₂, Ar and N₂ the barriers to diffusion are off by 0.11 eV (14%) on average, and the permeabilities, at 200 to 1,000 °C, by a factor of 5. With Kr too, the permeabilities' activation energies are off by 0.16 eV (19%). Ar's barriers are too high, and O₂'s and N₂'s too low. SiO₂ of ordinary density that was built by bond switching is too open: its permeabilities are about 30 times too high, and their activation energies just miss their mark of 25%. A looser set of four barriers to diffusion, whose real films may differ from these cells, is off by 44%, and misses its mark of 35%. He's in amorphous ZrSiO₄ is within 1%, and water's is too low by under 10% in SiO₂ and by about a quarter in porous SiCOH, but H₂'s in hydrogenated carbon is six times too high. Against membranes that probably have pores or defects, with no mark, the activation energies of He and H₂ in SiC:H are six to eight times too high, and in the most methylated SiCOH, He's is about 20% too high and CO₂'s a third of the measured one. So a deposited film may pass a gas far more easily than these cells do.", "known_errors": "These are of the barrier to permeation in r²SCAN+rVV10, with percentages of the values' mean size. A case's cells scatter by 0.42 eV (37%) on average, as a standard deviation, so a median of five is itself rough. In cells of 22 films, nearly all of light elements, eight k-points or single points in a second code (our DFT code) each moved it by under 0.01 eV (under 1%) on average. Relaxing at the final settings moved it by 0.02 eV (1%), mostly through one cell that fell by a fifth. In the learned potential, eight copies of the cell with one molecule lowered it by 0.04 eV (3%) on average, and by up to 0.12 eV, in the 20 that converged. A harder search from another seed gave the same value, to 0.03 eV, in 24 of 28 cells, a lower one in two, a higher one in one, and no path in one. ", "film_alone": {"atoms_in_a_cell": {"Si": 27, "C": 18, "O": 45, "H": 54}, "density_g_per_cm3": 1.32, "median_gap_at_Γ_eV": {"r²SCAN+rVV10": 6.24, "rev-vdW-DF2": 5.26, "PBE0-D3(BJ)": 7.77, "r²SCAN": 6.38}}, "definitions": "A cell's path is the lowest that was found on which the gas can go on without end, in any one direction, through the periodic film. A window is a narrow place between two voids, and a top is a maximum of the energy along a path. The barrier to permeation is the highest top's energy minus the free gas's, and is negative where the whole path lies below that. The barrier to diffusion is that top's energy minus the cell's lowest site's, for a gas that has come to equilibrium among the sites. The gas has to stay whole, with no new covalent bond, though it may bind to a metal's ion, and H₂O, NH₃, HF and H₂ to any cation. Nothing here includes pinholes, cracks, grain boundaries, pores wider than a cell or transport after a reaction, any of which can carry far more in a real film. The potential searched the windows, dropping any hop in which the gas reacts, and it alone shows that a path joins up. DFT converged those of its tops that could be the highest, and their rivals, and then relaxed to both sides of the highest. A ring is a loop of the film's bonds at that top. The gas is followed in straight lines from the top to the minima on both sides, and may cross the smallest ring well before or after the top, which counts only if that ring is still whole. A larger ring is also named if one was found around the gas at the top. A top's lowest vibration is taken for the one along the path, and is left out. The gas's vibrations are harmonic, with the film held. One whose force constant is negative or under 0.05 eV/Å² is listed as soft, and is raised to that wherever it's used. The film's strain energy is that of its atoms as they stand, with the gas taken away, minus the relaxed film's. Two of the film's atoms count as bonded up to 0.33 Å beyond their covalent radii's sum, but not a metal to a metal, Si or Ge, nor two cations that only share an edge. A bond is listed as broken or made only if their distance also changes by more than 0.5 Å.", "cells_with_a_value": 5, "doubts": ["Some of these results are doubtful; see the notes after them."], "median_barrier_to_permeation_eV": {"r²SCAN+rVV10": -0.04, "rev-vdW-DF2": -0.06, "PBE0-D3(BJ)": -0.07, "r²SCAN": 0.0}, "methods_with_dispersion_agree_on_that": {"on_the_sign": true, "spread_eV": 0.03}, "median_barrier_to_diffusion_eV": {"r²SCAN+rVV10": 0.06, "rev-vdW-DF2": 0.04, "PBE0-D3(BJ)": 0.05, "r²SCAN": 0.03}, "r²SCAN+rVV10's_medians_with_the_gas's_zero-point_energy_eV": {"permeation": -0.01, "diffusion": 0.03}, "rough_permeability": {"about": "By transition-state theory at each cell's highest top alone: (kT/h) × (q_top/q_gas) × exp(−E/kT) × L²/(3V) ÷ RT. E is the barrier to permeation with no zero-point energy, L the path's repeat and V the cell's volume. q_top is the partition function of the gas's vibrations there, less the lowest, and q_gas the free ideal gas's in a unit volume, both from the bottoms of their wells. Every method takes r²SCAN+rVV10's vibrations. For a dilute gas, the flux through a film is this times the difference in pressure, divided by the thickness. It leaves out other paths and tops, tunnelling, the film's own motion and any change in the film on heating. It's therefore uncertain by a power of ten at best, and by many where the barrier is high, the film is cold or the cells differ. The barrier to diffusion is so low here that the gas would hardly hop, and this may be far too high.", "median_log10_of_mol_per_m_s_Pa": {"25 °C": {"r²SCAN+rVV10": -11.4, "rev-vdW-DF2": -11.0, "PBE0-D3(BJ)": -10.9, "r²SCAN": -12.0}, "200 °C": {"r²SCAN+rVV10": -11.3, "rev-vdW-DF2": -11.1, "PBE0-D3(BJ)": -11.0, "r²SCAN": -11.7}, "400 °C": {"r²SCAN+rVV10": -11.2, "rev-vdW-DF2": -11.0, "PBE0-D3(BJ)": -11.0, "r²SCAN": -11.5}}, "r²SCAN+rVV10's_in_each_cell": {"25 °C": [-11.3, -11.3, -11.4, -13.1, -11.4], "200 °C": [-11.3, -11.2, -11.3, -12.7, -11.4], "400 °C": [-11.1, -11.1, -11.2, -12.4, -11.3]}}, "by_cell": {"cell 1": {"search": "The potential tried 75 windows and relaxed 88 hops among 93 sites, in 18,962 force calls. The path repeats after 13.3 Å. DFT was run at 10 of its 10 tops, and at 6 of rival paths.", "highest_top": {"energy_above_the_free_gas_eV": {"r²SCAN+rVV10": -0.04, "rev-vdW-DF2": -0.06, "PBE0-D3(BJ)": -0.07, "r²SCAN": 0.0}, "r²SCAN+rVV10": {"zero-point_energy_above_the_free_gas's_eV": 0.03, "gas's_wavenumbers_per_cm": ["soft", "soft", "soft", 150, 4390], "gas's_bonds_Å": [0.744], "nearest_contacts_Å": "H···H 2.83, H···H 2.89, H···H 2.90, H···H 3.11, H···H 3.23, H···H 3.24", "gas's_Bader_charge": 0.0, "from_its_centre_to_the_untouched_film's_nearest_atom_Å": 2.78, "film's_largest_move_Å": "H 0.10", "film's_strain_energy_eV": 0.0, "film's_bonds_changed": "none", "gas's_atoms_from_its_centre_Å": "H 0.06 0.36 -0.08; H -0.06 -0.36 0.08", "film's_atoms_within_4_Å_of_that_centre": "H 1.26 -0.85 -2.38; H 2.64 -1.37 0.36; H -2.88 -0.54 0.71; H -2.58 1.07 1.39; H -3.13 0.89 -0.29; H -1.88 -0.31 -2.71; C -3.23 0.50 0.73; H 1.83 -2.93 0.59; C 2.80 -2.43 0.61; H -1.91 2.94 -1.47; C 1.40 -1.43 -3.29"}}, "barrier_to_diffusion_eV": {"r²SCAN+rVV10": 0.06, "rev-vdW-DF2": 0.04, "PBE0-D3(BJ)": 0.05, "r²SCAN": 0.03}, "the_step_across_that_top_in_r²SCAN+rVV10": {"gas's_move_Å": 2.9, "film's_largest_move_Å": 0.1, "smallest_ring_found_that_the_gas_passes_through": "our search found none, but can miss a large one", "top_above_the_minima_on_its_two_sides,_at_the_relaxations'_settings_eV": [0.01, 0.03]}}, "cell 2": {"search": "The potential tried 77 windows and relaxed 70 hops among 69 sites, in 18,199 force calls. The path repeats after 12.7 Å. DFT was run at 7 of its 7 tops, and at 9 of rival paths.", "highest_top": {"energy_above_the_free_gas_eV": {"r²SCAN+rVV10": -0.04, "rev-vdW-DF2": -0.06, "PBE0-D3(BJ)": -0.07, "r²SCAN": 0.0}, "r²SCAN+rVV10": {"it_is": "the highest of a few structures that were relaxed across the path, as no saddle converged near the proposed one", "zero-point_energy_above_the_free_gas's_eV": 0.03, "gas's_wavenumbers_per_cm": ["soft", "soft", "soft", "soft", 4390], "gas's_bonds_Å": [0.744], "nearest_contacts_Å": "H···H 2.73, H···H 3.08, H···H 3.11, H···H 3.15, H···H 3.19, H···H 3.58", "gas's_Bader_charge": 0.0, "from_its_centre_to_the_untouched_film's_nearest_atom_Å": 2.85, "film's_largest_move_Å": "H 0.06", "film's_strain_energy_eV": 0.0, "film's_bonds_changed": "none", "gas's_atoms_from_its_centre_Å": "H -0.29 0.07 0.22; H 0.29 -0.07 -0.22", "film's_atoms_within_4_Å_of_that_centre": "H 1.10 -2.59 0.48; H 2.07 1.82 1.58; H 0.74 1.92 -2.56; H 2.88 -0.91 1.45; H -3.16 0.13 1.33; H 0.84 2.34 2.75; C 1.61 -3.41 -0.03; H -0.41 3.20 -2.13; H 2.36 -2.98 -0.70; C 1.91 2.38 2.51"}}, "barrier_to_diffusion_eV": {"r²SCAN+rVV10": 0.06, "rev-vdW-DF2": 0.05, "PBE0-D3(BJ)": 0.05, "r²SCAN": 0.04}, "the_step_across_that_top_in_r²SCAN+rVV10": {"gas's_move_Å": 0.2, "film's_largest_move_Å": 0.1, "top_above_the_minima_on_its_two_sides,_at_the_relaxations'_settings_eV": [0.04, 0.05]}}, "cell 3": {"search": "The potential tried 73 windows and relaxed 52 hops among 69 sites, in 15,211 force calls. The path repeats after 12.9 Å. DFT was run at 8 of its 8 tops, and at 7 of rival paths.", "highest_top": {"energy_above_the_free_gas_eV": {"r²SCAN+rVV10": -0.04, "rev-vdW-DF2": -0.06, "PBE0-D3(BJ)": -0.07, "r²SCAN": -0.01}, "r²SCAN+rVV10": {"it_is": "the highest of a few structures that were relaxed across the path, as no saddle converged near the proposed one", "zero-point_energy_above_the_free_gas's_eV": 0.03, "gas's_wavenumbers_per_cm": ["soft", "soft", "soft", 160, 4390], "gas's_bonds_Å": [0.744], "nearest_contacts_Å": "H···H 2.72, H···H 2.80, H···H 2.84, H···H 3.10, H···C 3.36, H···H 3.44", "gas's_Bader_charge": 0.0, "from_its_centre_to_the_untouched_film's_nearest_atom_Å": 2.77, "film's_largest_move_Å": "H 0.08", "film's_strain_energy_eV": 0.0, "film's_bonds_changed": "none", "gas's_atoms_from_its_centre_Å": "H 0.18 -0.01 0.32; H -0.18 0.01 -0.32", "film's_atoms_within_4_Å_of_that_centre": "H -2.04 1.08 1.63; H -1.36 2.60 -0.29; H 0.32 1.58 -2.49; H -0.21 0.17 -3.42; C 0.38 1.08 -3.46; H -1.99 2.45 -1.95; C -1.63 3.16 -1.19; C -2.62 1.39 2.51; H -3.85 0.40 -0.38; H -0.31 -2.43 -3.02; H 2.37 3.08 0.39; H 1.42 0.80 -3.64"}}, "barrier_to_diffusion_eV": {"r²SCAN+rVV10": 0.04, "rev-vdW-DF2": 0.04, "PBE0-D3(BJ)": 0.04, "r²SCAN": 0.01}, "the_step_across_that_top_in_r²SCAN+rVV10": {"gas's_move_Å": 3.5, "film's_largest_move_Å": 0.2, "smallest_ring_found_that_the_gas_passes_through": "our search found none, but can miss a large one", "top_above_the_minima_on_its_two_sides,_at_the_relaxations'_settings_eV": [0.02, 0.01]}}, "cell 4": {"search": "The potential tried 74 windows and relaxed 56 hops among 92 sites, in 17,433 force calls. The path repeats after 12.9 Å. DFT was run at 8 of its 9 tops, and at 8 of rival paths.", "highest_top": {"energy_above_the_free_gas_eV": {"r²SCAN+rVV10": 0.01, "rev-vdW-DF2": 0.01, "PBE0-D3(BJ)": -0.02, "r²SCAN": 0.07}, "r²SCAN+rVV10": {"zero-point_energy_above_the_free_gas's_eV": 0.05, "gas's_wavenumbers_per_cm": [140, 190, 220, 300, 4390], "gas's_bonds_Å": [0.744], "nearest_contacts_Å": "H···H 2.32, H···H 2.37, H···H 2.48, H···H 2.84, H···C 3.02, H···O 3.05", "gas's_Bader_charge": 0.0, "from_its_centre_to_the_untouched_film's_nearest_atom_Å": 1.94, "film's_largest_move_Å": "H 0.52", "film's_strain_energy_eV": 0.03, "film's_bonds_changed": "none", "gas's_atoms_from_its_centre_Å": "H 0.32 -0.16 0.11; H -0.32 0.16 -0.11", "film's_atoms_within_4_Å_of_that_centre": "H 1.22 0.31 -2.03; H -1.79 -1.51 0.53; H -0.30 1.85 1.71; H -1.76 0.98 2.20; C -1.32 1.97 2.09; C 1.72 1.19 -2.46; H 0.12 -3.28 0.17; O 0.87 3.18 -0.53; C -2.86 -1.72 0.61; O -2.41 2.35 -0.50; Si 0.81 2.75 -2.11; H -3.37 -0.79 0.90; H 2.73 1.24 -2.06; O -0.75 2.62 -2.54; Si -2.34 3.01 0.97"}}, "barrier_to_diffusion_eV": {"r²SCAN+rVV10": 0.09, "rev-vdW-DF2": 0.09, "PBE0-D3(BJ)": 0.08, "r²SCAN": 0.1}}, "cell 5": {"search": "The potential tried 75 windows and relaxed 56 hops among 56 sites, in 13,719 force calls. The path repeats after 17.5 Å. DFT was run at 12 of its 12 tops, and at 4 of rival paths.", "highest_top": {"energy_above_the_free_gas_eV": {"r²SCAN+rVV10": -0.06, "rev-vdW-DF2": -0.08, "PBE0-D3(BJ)": -0.08, "r²SCAN": 0.0}, "r²SCAN+rVV10": {"zero-point_energy_above_the_free_gas's_eV": 0.04, "gas's_wavenumbers_per_cm": ["soft", 160, 210, 250, 4380], "gas's_bonds_Å": [0.745], "nearest_contacts_Å": "H···H 2.64, H···O 2.65, H···H 2.76, H···O 3.07, H···O 3.28, H···C 3.30", "gas's_Bader_charge": 0.0, "from_its_centre_to_the_untouched_film's_nearest_atom_Å": 2.56, "film's_largest_move_Å": "H 0.19", "film's_strain_energy_eV": 0.0, "film's_bonds_changed": "none", "gas's_atoms_from_its_centre_Å": "H -0.16 0.29 0.18; H 0.16 -0.29 -0.18", "film's_atoms_within_4_Å_of_that_centre": "H 1.25 -0.68 2.34; H -2.15 2.00 -0.13; O 1.90 -2.26 -0.46; O -1.97 -0.21 -2.39; C 2.17 -1.26 2.24; Si 2.00 -2.70 1.12; H 2.96 -0.59 1.89; C -2.46 2.30 -1.13; H -1.59 2.72 -1.64; O -0.73 -2.55 -2.38; H -2.75 -2.50 -0.63; Si -1.32 -1.37 -3.31; Si -3.15 0.89 -2.08; O 0.68 -3.59 1.47"}}, "barrier_to_diffusion_eV": {"r²SCAN+rVV10": 0.03, "rev-vdW-DF2": 0.03, "PBE0-D3(BJ)": 0.03, "r²SCAN": 0.03}, "the_step_across_that_top_in_r²SCAN+rVV10": {"gas's_move_Å": 2.7, "film's_largest_move_Å": 0.1, "smallest_ring_found_that_the_gas_passes_through": "our search found none, but can miss a large one", "top_above_the_minima_on_its_two_sides,_at_the_relaxations'_settings_eV": [0.03, 0.02]}}}, "notes_on_the_results": {"doubts": ["The search in cell 1 stopped at its limit, so a lower path is more likely to have been missed there.", "Across cell 2's highest top the gas's centre moves only 0.2 Å, so there it only turns or shifts, and a lower path may avoid that.", "The search in cell 2 stopped at its limit, so a lower path is more likely to have been missed there.", "In cell 4, r²SCAN+rVV10 confirmed no saddle at 2 of the path's tops, and slid well aside and below the proposal there, so the value may be too low."]}, "run_times": ["r²SCAN+rVV10 relaxation and vibrations of the free gas, in VASP (2 atoms): 198 s on 16 vCPUs (AMD EPYC).", "single points in r²SCAN+rVV10, then rev-vdW-DF2, then r²SCAN, then PBE0-D3(BJ), in VASP, 16 runs (2 to 146 atoms): 162 to 2,535 s each on 16 vCPUs (AMD EPYC, Intel Xeon).", "r²SCAN+rVV10 relaxation of the film alone, in VASP, 5 runs (144 atoms): 348 to 709 s each on 16 vCPUs (AMD EPYC, Intel Xeon).", "the search for sites and paths with the learned potential PET-MAD-S 1.6, 5 runs (146 atoms): 2,040 to 10,675 s each on 16 vCPUs (AMD EPYC).", "r²SCAN+rVV10 relaxation of the gas at a site, in VASP, 20 runs (146 atoms): 238 to 744 s each on 16 vCPUs (AMD EPYC, Intel Xeon).", "r²SCAN+rVV10 search for the saddle at a top, in VASP, 79 runs (146 atoms): 397 to 3,431 s each on 16 vCPUs (AMD EPYC, Intel Xeon).", "r²SCAN+rVV10 relaxations from both sides of the highest top, in VASP, 5 runs (146 atoms): 879 to 2,476 s each on 16 vCPUs (AMD EPYC, Intel Xeon).", "single points in r²SCAN+rVV10, in VASP, 10 runs (144 atoms): 415 to 616 s each on 16 vCPUs (AMD EPYC, Intel Xeon).", "r²SCAN+rVV10 vibrations of the gas in the held film, in VASP, 10 runs (146 atoms): 612 to 1,260 s each on 16 vCPUs (AMD EPYC, Intel Xeon)."]}